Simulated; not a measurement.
{"formula": "Cu2InAlSe2S2", "space_group": "P1", "property": "second-order optical susceptibility", "method": {"name": "r²SCAN perturbation theory to third order, for the electrons at low frequency with the ions held", "program": "The DFT code, with our own scripts for the figures over directions", "known_error": "In our tests on CdTe, ZnGeP₂, GaAs and ZnO, whose gaps in r²SCAN are under 1.5 eV, the largest entries were 1.2, 1.2, 1.35 and 3.2 times those measured with infrared light (ZnO's by Zu et al., arXiv:2304.14532), and a smaller entry was far rougher."}, "notes": ["The response has local fields but no excitons, and keeps r²SCAN's own gap, which is about 0.9 eV on its k-mesh, though a mesh can miss the band edges.", "d is half of χ⁽²⁾, in Voigt's notation with x along a, y along b and z normal to both. Symmetry, and Kleinman's at low frequency, gives the entries that aren't listed, and all change sign in the inverted crystal.", "A powder's d is Kurtz and Perry's root mean square over orientations, which ignores phase matching. The largest d is a size, without its sign.", "Miller's ratio is the powder's d over the cube of the mean linear susceptibility.", "Copper's filled 3d levels lie too high in r²SCAN, which often makes the gap far too narrow, so the electrons' response may be several times too large.", "The remaining notes are on the crystal's structure and ground state.", "r²SCAN puts Cu's and Ag's filled d levels too high, so such a compound's gap is typically 0.6 to 1.1 eV too narrow, and can close."], "values": {"powder_d_pm_per_V": 24.5, "largest_d_with_pump_and_harmonic_polarised_alike_pm_per_V": 50.6, "light_polarised_for_that_d": "at θ = 53° from z and φ = −14° from x", "d_pm_per_V": {"d31": 21.1, "d11": 18.1, "d32": -17.5, "d13": 14.3, "d22": -10.8, "d23": -8.84, "d14": -6.02, "d16": -5.82, "d12": 5.08, "d33": 3.32}, "refractive_indices_for_light_polarised": {"at θ = 40° from z and φ = 176° from x": 2.738, "at θ = 90° from z and φ = −93° from x": 2.766, "at θ = 50° from z and φ = −3° from x": 2.796}, "miller_ratio_pm_per_V": 0.083}, "structure": {"cell": {"a": 5.549, "b": 5.551, "c": 6.771, "alpha": 114.16, "beta": 113.85, "gamma": 89.99}, "sites": [["Cu", "1a", 0, 0, 0], ["Cu", "1a", 0.2832, 0.7797, 0.4997], ["In", "1a", 0.7431, 0.2795, 0.4994], ["Al", "1a", 0.5016, 0.5426, 0.9993], ["Se", "1a", 0.1521, 0.1461, 0.7635], ["Se", "1a", 0.8877, 0.4157, 0.2354], ["S", "1a", 0.3633, 0.8808, 0.2343], ["S", "1a", 0.6178, 0.6704, 0.7644]], "relaxed_in": "r²SCAN", "starting_structure": "a calculated one from the Open Quantum Materials Database"}, "ground_state": {"method": "r²SCAN", "program": "dft", "energy_above_hull_meV_per_atom": 42, "magnetic_order": "none"}, "run_times": {"this_property": ["r²SCAN DFPT Raman tensors and χ⁽²⁾ with their ground state (8 atoms, 4×4×4 k-mesh, 1,089-point k-mesh for the density and further k-points of its own for the field's response): 39 min on 16 vCPUs (AMD EPYC)."]}}